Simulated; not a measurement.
{"formula": "GeSi3", "space_group": "P-4m2", "property": "a dopant's or impurity's charge states, levels and formation energy", "of": {"defect": "C on Si's site", "site": ["Si", "1c", 0.5, 0.5, 0.5]}, "series": ["Guests on Si's site in GeSi3 (P-4m2)", "C on Si's site in different crystals"], "results": {"r²SCAN": {"method": {"name": "r²SCAN supercell at one k-point, searched from several starting structures in PBEsol, corrected for its size, and set against HSE06's band edges, with the energies of the states that are stable or nearly so from a larger supercell of 96 atoms at four k-points", "program": "VASP 6.6.1 for the supercells and the alignment of the band edges, and our DFT code for the host's permittivities, gap in HSE06 and competing phases, with our own scripts for the search, the relaxations and the size correction", "known_error": "As it's run here, against 16 measured levels of s and p elements on a site (12 in Si or Ge), this method was 0.09 eV off on average, or 7% of the gap (34% at worst), where guessing mid-gap is 31% off. That passed our mark. It gave no value for 2 more. For impurities of all sorts it missed our pass mark in Ge, since it lacked over a fifth of the levels and it often mistook the change from one guest to another: 29 levels were 24% of the gap off on average, and mostly too high. The tests of the method as it's run here weren't blind: the calculation, and our rules for which values count, were refined after results on those cases had been seen, though nothing was fitted to them. Formation energies were checked only for 8 interstitial 3d metals in Si, and were 0.43 eV (16%) from measured ones on average, and mostly too low.", "formation_energies": "They are VASP's, all raised by 0.01 eV, which is our DFT code's difference from it on single points at a charge of 0, each with its own elements. That is because VASP's PAW files here are lighter."}, "values": {"host_band_gap_in_HSE06_eV": 0.92, "stable_charges": [0], "transition_levels": [], "formation_energy_with_fermi_level_at_valence_band_top_eV": {"0": 2.21, "-1": 3.7}, "formation_energy_with_fermi_level_in_mid_gap_eV": 2.21, "growth_for_these_energies": {"favours_the_defect": "most", "chemical_potentials_from_elements_at_0_K_eV": {"C": -0.59, "Si": 0.0}, "in_equilibrium_with": ["the phases into which the crystal would decompose, in its place", "elemental Si", "solid SiC from the Materials Project"]}}, "bader_charges": {"method": "Bader's partition of r²SCAN's density in our DFT code, on VASP's structures and spins, in units of e. They are usually much smaller than formal charges.", "doubt": "For this defect, or for many in silicon, our DFT code warned of the partition, or left some electrons in basins without a nucleus. So all these charges may be far off.", "by_the_cell's_charge": {"0": {"guest": -2.49, "atom_that_it_replaces": 0.05, "nearest_neighbours": [{"element": "Si", "count": 4, "mean_charge": 0.79, "in_the_perfect_crystal": 0.17}]}}}, "second_code": {"method": "Our DFT code repeated the stable states in r²SCAN as single points on VASP's structures and spins, with its own PAW files and its own energies of the elements. It then searched each for a lower electronic state, with the spin free and the atoms held. The structures, the band edges, any change in a larger supercell and any hydrogen-like estimate are taken from the first calculation, so those aren't checked.", "formation_energy_from_the_elements_in_mid_gap": {"VASP_eV": 1.61, "dft_eV": 1.62, "difference_as_percent": 0.7}, "search_by_charge": {"0": "It found no state more than 0.05 eV lower."}}}, "HSE06": {"method": {"name": "HSE06 supercell at one k-point, with the atoms relaxed from where r²SCAN left them after a search in PBEsol, and corrected for its size, with r²SCAN's changes of energy in a larger supercell of 96 atoms at four k-points", "program": "Our DFT code, after the semilocal runs in VASP 6.6.1, with our own scripts for the search, the relaxations and the size correction", "known_error": "As it's run here, against 18 measured levels of s and p elements on a site (13 in Si or Ge), this method was 0.08 eV off on average, or 9% of the gap (36% at worst), and mostly too high, where guessing mid-gap is 32% off. That passed our mark. For impurities of all sorts it missed our pass mark in Ge, since it lacked over a fifth of the levels and it often mistook the change from one guest to another: 30 levels were 24% of the gap off on average, and mostly too high. The tests of the method as it's run here weren't blind: the calculation, and our rules for which values count, were refined after results on those cases had been seen, though nothing was fitted to them."}, "values": {"host_band_gap_eV": 0.91, "stable_charges": [0], "transition_levels": []}}, "DD-RSH-CAM": {"method": {"name": "DD-RSH-CAM supercell at one k-point, with the atoms relaxed from where r²SCAN left them after a search in PBEsol, and corrected for its size, with r²SCAN's changes of energy in a larger supercell of 96 atoms at four k-points", "program": "Our DFT code, after the semilocal runs in VASP 6.6.1, with our own scripts for the search, the relaxations and the size correction", "known_error": "As it's run here, against 16 measured levels of s and p elements on a site (13 in Si or Ge), this method was 0.10 eV off on average, or 10% of the gap (42% at worst), and mostly too high, where guessing mid-gap is 31% off. That passed our mark. It gave no value for 2 more. For impurities of all sorts it missed our pass mark in Ge, since it lacked over a fifth of the levels and it often mistook the change from one guest to another: 30 levels were 23% of the gap off on average, and mostly too high. The tests of the method as it's run here weren't blind: the calculation, and our rules for which values count, were refined after results on those cases had been seen, though nothing was fitted to them."}, "values": {"host_band_gap_eV": 0.86, "stable_charges": [0], "transition_levels": []}}}, "agreement": "The functionals r²SCAN, HSE06 and DD-RSH-CAM agree that this defect stays neutral, with no donor or acceptor level. These results aren't independent: the hybrids start from r²SCAN's structures and spins, or from each other's, and try no other charge, and r²SCAN takes HSE06's band edges.", "formation_energy_from_the_elements_in_mid_gap": {"about": "The guest comes from its element at 0 K, and any atom that it replaces returns to its own, so no compound limits their chemical potentials. The Fermi level is in the middle of HSE06's gap, and each method has its own lowest charge there. The elements have r²SCAN's structures and magnetic orders in each method, but for weak moments and moves worth under 0.05 eV, and any change that r²SCAN found in a larger supercell is added in each. Unless it's noted otherwise, the r²SCAN and rev-vdW-DF2 values are VASP's, shifted by our DFT code's difference from it on single points in r²SCAN. The HSE06 value comes from the same code and supercells as its levels, with no dispersion forces. The rev-vdW-DF2 value comes from single points in VASP on r²SCAN's structures and spins, at each charge within 0.5 eV of the lowest in r²SCAN. HSE06's and rev-vdW-DF2's formation energies haven't been checked against measurements.", "r²SCAN": {"program": "VASP, shifted towards our DFT code", "charge": 0, "energy_eV": 1.62}, "HSE06": {"program": "our DFT code", "charge": 0, "energy_eV": 1.71, "by_charge_with_fermi_level_at_valence_band_top_eV": {"0": 1.71}}, "rev-vdW-DF2": {"program": "VASP, shifted towards our DFT code", "charge": 0, "energy_eV": 1.27}, "agreement": {"on_the_sign": "they agree", "spread_eV": 0.44, "spread_as_percent_of_the_mean_size": 29}}, "explaining_quantities": {"about": "These are for the first supercell, and the charges that came out stable, except those whose energy is only an estimate. Each functional relaxes from the last one's structure, and stops once it's predicted to gain under 8 meV more (16 in r²SCAN, after its first step), so distances may be a few hundredths of an Å off its own minimum, or still the last one's. One k-point can split bonds that should be equal, by as much as 6% for a soft centre in a narrow gap, and so a splitting of that size doesn't show a real distortion. A guest's move off its site may be false too. Orbitals are Kohn–Sham ones at the supercell's one k-point, which misses the band edges, and count from that functional's own valence-band top with no correction for the cell's charge, so they aren't transition levels. The nearest atoms needn't all be bonded.", "host_band_edges_on_r²SCAN's_structure_with_the_mean_potentials_aligned": {"r²SCAN": {"valence_band_top_eV": 0.0, "conduction_band_bottom_eV": 0.57}, "HSE06": {"valence_band_top_eV": -0.23, "conduction_band_bottom_eV": 0.69}}, "host_static_permittivity_in_r²SCAN_principal_values": [12.4, 12.4, 12.4], "r²SCAN": {"moments_and_shares": "within VASP's atomic spheres", "nearest_atoms_of_the_replaced_atom_Å": {"Si": [2.36, 2.36, 2.36, 2.36]}, "by_charge": {"0": {"no_atom_moved_in_this_functional": true, "nearest_atoms_Å": {"Si": [2.01, 2.01, 2.02, 2.02]}, "guest_off_its_site_Å": 0.01, "largest_move_of_a_host_atom_Å": 0.36, "the_cell's_moment_μB": 0, "highest_filled_orbital": {"eV": -0.19, "percent_on_the_guest": 2}, "lowest_empty_orbital": {"eV": 1.1, "percent_on_the_guest": 6}}}}, "HSE06": {"moments_and_shares": "Hirshfeld's and Voronoi's, in our DFT code", "nearest_atoms_of_the_replaced_atom_Å": {"Si": [2.36, 2.36, 2.36, 2.36]}, "by_charge": {"0": {"no_atom_moved_in_this_functional": true, "nearest_atoms_Å": {"Si": [2.01, 2.01, 2.02, 2.02]}, "guest_off_its_site_Å": 0.01, "largest_move_of_a_host_atom_Å": 0.36, "the_cell's_moment_μB": 0, "highest_filled_orbital": {"eV": -0.23, "percent_on_the_guest": 1}, "lowest_empty_orbital": {"eV": 1.48, "percent_on_the_guest": 3}}}}, "DD-RSH-CAM": {"moments_and_shares": "Hirshfeld's and Voronoi's, in our DFT code", "nearest_atoms_of_the_replaced_atom_Å": {"Si": [2.36, 2.36, 2.36, 2.36]}, "by_charge": {"0": {"no_atom_moved_in_this_functional": true, "nearest_atoms_Å": {"Si": [2.01, 2.01, 2.02, 2.02]}, "guest_off_its_site_Å": 0.01, "largest_move_of_a_host_atom_Å": 0.36, "the_cell's_moment_μB": 0, "highest_filled_orbital": {"eV": -0.22, "percent_on_the_guest": 1}, "lowest_empty_orbital": {"eV": 1.39, "percent_on_the_guest": 3}}}}}, "structure": {"host": {"relaxed_in": "r²SCAN", "relaxed_by": "our DFT code", "cell": {"a": 3.886, "c": 5.493}, "sites": [["Ge", "1a", 0, 0, 0], ["Si", "1c", 0.5, 0.5, 0.5], ["Si", "2g", 0, 0.5, 0.2549]], "starting_structure": "an ordered model of a disordered alloy, made by putting other elements into a structure from the Materials Project or the Crystallography Open Database and relaxing it with the learned potential PET-OMat"}, "defect_in_r²SCAN": {"supercell_vectors_Å": [[-3.886, -7.771, -5.493], [3.886, -7.771, 5.493], [-7.771, 3.886, 5.493]], "the_16_nearest_atoms_from_the_guest_by_charge_Å": {"0": [["Si", 0.0, 1.66, 1.12], ["Si", 0.0, -1.67, 1.12], ["Si", -1.66, 0.01, -1.14], ["Si", 1.66, -0.01, -1.15], ["Ge", 1.91, 1.87, 2.66], ["Ge", -1.88, 1.89, 2.67], ["Ge", -1.87, -1.89, -2.68], ["Ge", -1.89, -1.9, 2.67], ["Ge", -1.88, 1.9, -2.67], ["Si", -3.78, 0.02, 0.04], ["Ge", 1.91, 1.89, -2.67], ["Ge", 1.9, -1.89, -2.67], ["Ge", 1.9, -1.9, 2.67], ["Si", 3.8, -0.02, -0.03], ["Si", 0.04, 3.82, -0.02], ["Si", -0.01, -3.82, -0.02]]}}}, "notes": {"on all the methods": ["Charges from +2 to −2 were calculated, in a supercell of 48 atoms whose images lie 10.3 Å apart. There, at one mean-value k-point, away from Γ, VASP relaxed 36 defect structures with PBEsol, and then, with r²SCAN, the best at each charge that the defect held. A relaxation stops, often at its first step in the second functional, once it is predicted to gain under 4 meV more in the first or 8 meV in the second (16 after its first step), and that gain is counted. One that runs out of steps may have up to 50 meV left. The size correction (after Kumagai and Oba) uses a static permittivity of 12.4. Of the structures in PBEsol, 4 began from random distortions on the reported site, at a charge of 0. Where PBEsol left other forms near the best there, the lowest few were relaxed in r²SCAN too. That stage found no clearly lower state that is counted. Each of two sites of Si had its own search through the charges. The numbers here are for the site Si1, on which the defect costs least in r²SCAN, to within 0.1 eV, in mid-gap.", "At a charge of 0, it has 4 Si at 2.01 Å, where Si had 4 Si at 2.36 Å.", "The levels on the other site are only for information, and are from r²SCAN's energies in the first supercell, counted from HSE06's valence-band top. On Si2 it costs 0.26 eV more in mid-gap, and has no level in the gap.", "An electron that might trap itself beside it wasn't sought.", "Only the nearest neighbours are listed, so longer bonds may be left out.", "An element's sites are numbered in the order in which the structure lists them.", "Every value leaves out spin–orbit coupling, which in r²SCAN narrows the host's gap by 0.04 eV (7%).", "The host was relaxed with its symmetry kept. On a coarser k-mesh that both codes took, VASP's gap with the supercell's PAW files differs from our DFT code's in HSE06 by +0.010 eV (+1.1%), and in DD-RSH-CAM by +0.031 eV (+3.5%).", "DD-RSH-CAM's share of exact exchange comes from the electronic permittivity in r²SCAN, and wasn't made self-consistent. Fitted to the screening in the random-phase approximation on r²SCAN's bands, its inverse range is 1.23 Å⁻¹.", "The search can still miss a lower structure. In 91 settled defects of a random sample, twelve further random starting structures at each charge that they held lowered the least energy at some Fermi level by over 0.1 eV in 11, in r²SCAN's first supercell. The median of those falls was 0.4 eV (17% of the gap), and the largest 1.9 eV. Counting unstable charges too, 27 of 424 states fell by over 0.1 eV. This record's values include no such further random structures.", "To scale any error here, 0.1 eV is 11% of this crystal's gap in HSE06. The tests and other runs of ours that the methods' notes cite mostly used earlier builds of the programs."], "on r²SCAN": ["Aligned by the mean electrostatic potential, HSE06's valence-band top lies 0.23 eV below r²SCAN's, and its conduction-band bottom 0.12 eV above r²SCAN's, whose gap is 0.57 eV with the supercell's settings. Unless it is said below, a deep level stays put while those edges move, so its depth changes by that edge's shift.", "With r²SCAN, VASP also relaxed the states that are stable or nearly so in a larger supercell, of 96 atoms whose images lie 13.5 Å apart, and corrected them likewise. That changed their energies by −0.03 eV at 0. In that cell they and the perfect crystal were last relaxed with four k-points in place of one, which by itself changed their energies by up to 0.01 eV. The results include those changes, while the structures are the first cell's. Any other charge takes the change of the nearest one that was repeated. Counting from the valence-band top, the first cell alone gave no level in the gap.", "The defect is neutral at every Fermi level, with no level in the gap.", "These energies put the crystal 8 meV per atom above its competing phases of other formulas, which is within the functional's error, so it is taken as level with them, which narrows the chemical potentials' range or fixes them.", "With the Fermi level at the valence-band top, the formation energy is 5.44 eV at a charge of −2. By these runs that charge is never stable, and in a larger cell the defect may not keep it.", "At a charge of −1, where it isn't stable, the last carriers may be the band's own, which only so small a cell holds near the defect.", "The chemical potentials rest on energies at 0 K in r²SCAN, by our DFT code, of the elements, the host and any competing phases, each relaxed within its symmetry and searched for lower magnetic states in small cells. Those phases were picked from lists of known and predicted crystals by earlier calculations and learned potentials' estimates, so one may have been missed. Unmeasured cells that seem to be only the host with a little of the guest weren't counted."], "on HSE06": ["Our DFT code then relaxed the perfect cell and three of the defect's structures in HSE06, on the same lattice. The perfect cell's atoms hardly moved. The valence-band top and the gap of 0.91 eV are HSE06's by our DFT code for the crystal's own cell, whose atoms were relaxed likewise, but on a k-mesh and with its symmetry kept. That narrowed the gap by 0.01 eV.", "At each structure's end our DFT code searched for a lower electronic state, with the net spin free. The atoms were held in that search, so it can miss a state that is lower only once they have moved. For the states that count it found none more than 0.03 eV lower.", "With r²SCAN, VASP also relaxed the states that are stable or nearly so in a larger supercell, of 96 atoms whose images lie 13.5 Å apart, and corrected them likewise. That changed their energies by −0.03 eV at 0. In that cell they and the perfect crystal were last relaxed with four k-points in place of one, which by itself changed their energies by up to 0.01 eV. HSE06 wasn't run in that cell, and its energies at those charges are given the same changes. Any other charge takes the change of the nearest one that was repeated.", "The defect is neutral at every Fermi level, with no level found in the gap. No positive state was found to be stable in the gap. No negative state was found to be stable in the gap.", "Counting from the valence-band top, the study from r²SCAN's energies, in HSE06's gap of 0.92 eV on r²SCAN's structure, has no level in the gap.", "In HSE06 some of the charge is in a band at a charge of −2, so that state is left out.", "The defect's own relaxation in HSE06 gained 0.00 eV at 0 and 0.00 eV at −1."], "on DD-RSH-CAM": ["Our DFT code then relaxed the perfect cell and three of the defect's structures in DD-RSH-CAM, on the same lattice. The perfect cell's atoms hardly moved. The valence-band top and the gap of 0.86 eV are DD-RSH-CAM's by our DFT code for the crystal's own cell, whose atoms were relaxed likewise, but on a k-mesh and with its symmetry kept. That narrowed the gap by 0.03 eV. DD-RSH-CAM's share of exact exchange falls from 100% at short range to 8% at long range, which is the inverse of the crystal's electronic permittivity, and is half way between at 0.4 Å.", "At each structure's end our DFT code searched for a lower electronic state, with the net spin free. The atoms were held in that search, so it can miss a state that is lower only once they have moved. For the states that count it found none more than 0.03 eV lower.", "With r²SCAN, VASP also relaxed the states that are stable or nearly so in a larger supercell, of 96 atoms whose images lie 13.5 Å apart, and corrected them likewise. That changed their energies by −0.03 eV at 0. In that cell they and the perfect crystal were last relaxed with four k-points in place of one, which by itself changed their energies by up to 0.01 eV. DD-RSH-CAM wasn't run in that cell, and its energies at those charges are given the same changes. Any other charge takes the change of the nearest one that was repeated.", "The defect is neutral at every Fermi level, with no level found in the gap. No positive state was found to be stable in the gap. No negative state was found to be stable in the gap (though the crossing (0/−1) lies only 0.43 eV inside the conduction band).", "Counting from the valence-band top, the study from r²SCAN's energies, in HSE06's gap of 0.9 eV, has no level in the gap.", "In DD-RSH-CAM some of the charge is in a band at a charge of −2, so that state is left out.", "The defect's own relaxation in DD-RSH-CAM gained 0.00 eV at 0 and 0.00 eV at −1."]}, "run_times": ["HSE06 single point, with a search for lower states, in our DFT code (48 atoms): 133 s on 8 vCPUs (AMD EPYC).", "HSE06 relaxation, with a search for lower states, in our DFT code, 4 runs (48 atoms): 93 to 1,100 s each on 8 vCPUs (AMD EPYC, Intel Xeon).", "HSE06 band edges of the host in our DFT code, 2 runs (4 atoms): 6 s each on 16 vCPUs (AMD EPYC).", "HSE06 relaxation of the host's own cell in our DFT code (4 atoms): 11 s on 8 vCPUs (Intel Xeon).", "DD-RSH-CAM single point, with a search for lower states, in our DFT code (48 atoms): 189 s on 8 vCPUs (AMD EPYC).", "DD-RSH-CAM relaxation, with a search for lower states, in our DFT code, 4 runs (48 atoms): 145 to 820 s each on 8 vCPUs (AMD EPYC, Intel Xeon).", "DD-RSH-CAM band edges of the host in our DFT code, 2 runs (4 atoms): 6 to 7 s each on 16 vCPUs (AMD EPYC).", "DD-RSH-CAM relaxation of the host's own cell in our DFT code (4 atoms): 11 s on 8 vCPUs (AMD EPYC).", "HSE06 single point of a reference in our DFT code, 2 runs (2 to 4 atoms): 7 to 16 s each on 8 vCPUs (AMD EPYC).", "r²SCAN single point, with a search for lower states, in our DFT code, 2 runs (48 atoms): 23 to 33 s each on 8 vCPUs (AMD EPYC).", "r²SCAN single point of a reference in our DFT code, 2 runs (2 to 4 atoms): 2 to 4 s each on 8 vCPUs (AMD EPYC)."]}